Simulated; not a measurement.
{"formula": "Cr23C6", "space_group": "Fm-3m", "property": "a calculation that gave no result", "of": "relaxed structure and ground state", "method": {"name": "MS2", "program": "VASP 6.6.1", "in_general": "The crystal is relaxed with density functional theory in VASP, a plane-wave PAW code, using MS2, a meta-GGA functional, with spin. DFT starts from a learned potential's guess (PET-MAD or PET-OMat) where that lies near the starting structure, and from the starting structure too where the guess goes far. A few collinear magnetic orders are tried wherever a moment survives, and the relaxation keeps the starting symmetry unless such an order lowers it. All this is at 0 K, for perfectly ordered crystals, without zero-point energy, spin–orbit coupling, a Hubbard U or long-range dispersion forces. VASP gives the energies, forces and stresses, and our own optimiser moves the atoms and the cell, with the stress corrected for the finite cutoff. In our tests, runs on one structure settled in states up to 0.17 eV per atom apart, and volumes were up to 8% too small."}, "notes": ["Its times may leave out other runs that it had begun."], "structure": {"relaxed_in": null, "starting_structure": "a measured one from the Crystallography Open Database", "before_relaxation": {"space_group": "Fm-3m", "cell": {"a": 10.65}, "sites": [["Cr", "4a", 0, 0, 0], ["Cr", "8c", 0.25, 0.25, 0.25], ["Cr", "32f", 0.3809, 0.3809, 0.3809], ["Cr", "48h", 0, 0.1699, 0.1699], ["C", "24e", 0.2765, 0, 0]]}}, "notes_on_the_results": {"notes": ["The electrons did not reach self-consistency."]}, "run_times": {"this_calculation": ["The learned potential PET-OMat, first guess at the structure, which DFT may not use (29 atoms): 7 s on 4 vCPUs (Intel Xeon).", "VASP, MS2 single point (29 atoms, 16 k-points, spin-polarised, light settings): 25 min on 4 vCPUs (AMD EPYC).", "The learned potential PET-OMat, finite-difference Hessian to precondition DFT's relaxation (29 atoms): 12 s on 4 vCPUs (AMD EPYC).", "VASP, MS2 relaxation, with its SCF unconverged, 2 runs (29 atoms, 4×4×4 k-mesh, spin-polarised): 3.8 to 5.2 h each on 16 vCPUs (AMD EPYC).", "VASP, check of an input that wasn't run, unfinished: 2 s on 16 vCPUs (AMD EPYC).", "Together these used 145 vCPU-hours."]}}